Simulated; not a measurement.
{"formula": "MgPtAu2O4", "space_group": "P2/m", "property": "band gap under pressure", "method": {"name": "r²SCAN, from cells of slightly less and more volume with the shape and atoms relaxed, at 0 K", "program": "dft", "known_error": "In our tests of r²SCAN on nine mostly stiff crystals without moments, the gap's dE/d ln V was on average 1.0 eV from the measured one and its dE/dP 7 meV per GPa, though a soft crystal's error per GPa can be many times that."}, "notes": ["The slopes leave out spin–orbit coupling, which can change them."], "caution": "Some of these results are doubtful; see the notes after them.", "values": {"gap_slope_with_pressure_meV_per_GPa": -5.3, "gap_slope_with_log_volume_eV": 0.76, "least_direct_gap_slope_with_log_volume_eV": -1.4, "hydrostatic_bulk_modulus_GPa": 143}, "structure": {"cell": {"a": 5.358, "b": 3.121, "c": 6.373, "beta": 106.46}, "sites": [["Mg", "1a", 0, 0, 0], ["Pt", "1e", 0.5, 0.5, 0], ["Au", "1f", 0, 0.5, 0.5], ["Au", "1g", 0.5, 0, 0.5], ["O", "2m", 0.3981, 0, 0.1625], ["O", "2n", 0.115, 0.5, 0.8354]], "relaxed_in": "r²SCAN", "starting_structure": "a calculated one, made by putting other elements into a structure from the Materials Project or the Crystallography Open Database and relaxing it with the learned potential PET-OMat"}, "ground_state": {"method": "r²SCAN", "program": "dft", "energy_above_hull_meV_per_atom": 0, "band_gap_eV": 0.1, "band_gap_with_spin_orbit_eV": 0.1, "magnetic_order": "none"}, "notes_on_the_results": {"notes": ["With 1% less and more volume (steps of 0.01 in ln V), and the shape and atoms relaxed, the pressure changes by +1.46 and −1.39 GPa, which is a bulk modulus of 143 GPa. Each 1% of volume changes a by 0.56%, b by 0.39% and c by 0.08%, and the angles too.", "The r²SCAN gap changes by −8 meV when squeezed and by +7 meV when stretched, so dE/d ln V is 0.76 eV and dE/dP is −5.3 meV per GPa.", "The least direct gap changes by +14 meV when squeezed and by −14 meV when stretched, so its dE/d ln V is −1.40 eV and its dE/dP is 9.8 meV per GPa.", "A slope of under 1 eV in the volume is within the method's error, so even its sign is unsure.", "The remaining notes are on the crystal's structure and ground state.", "In r²SCAN, a gap as narrow as this crystal's is often half the real one, or less."]}, "run_times": {"this_property": ["r²SCAN relaxation in a fixed cell, 7 runs (8 atoms, 360 k-points): from 7 s (1 step) to 13 s (4 steps) on 16 vCPUs (AMD EPYC), summing to 71 s.", "r²SCAN single point with band energies, 3 runs (8 atoms, 210 k-points): from 9 s (bands at 342 k-points) to 10 s (bands at 331 k-points) on 16 vCPUs (AMD EPYC), summing to 28 s.", "Together these used 26 vCPU-minutes."]}}